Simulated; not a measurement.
{"formula": "WSF4", "space_group": "Pca2_1", "property": "band gap", "method": {"name": "HSE06, without phonons or spin–orbit coupling, but for the values that name the coupling", "program": "dft", "known_error": "We have no test on such crystals, and in our tests on other compounds of early transition metals HSE06 was usually wider than the measured gap, mostly an edge of absorption, by 0.4 to 1.0 eV."}, "notes": ["The change that spin–orbit coupling makes to the gap is from HSE06 made self-consistent with it.", "Coordinates of k are in the reciprocal axes of the conventional cell."], "caution": "The crystal's structure or ground state is in some doubt; see the notes after the results.", "values": {"band_gap_eV": 4.19, "gap_type": "direct", "valence_top_at": "zone-boundary point k = (0, 0.5, 0)", "conduction_bottom_at": "zone-boundary point k = (0, 0.5, 0)", "least_direct_gap_eV": 4.19, "band_gap_with_spin_orbit_eV": 4.04, "least_direct_gap_with_spin_orbit_eV": 4.04}, "structure": {"cell": {"a": 16.802, "b": 5.161, "c": 9.564}, "sites": [["W", "4a", 0.1241, 0.1512, 0], ["W", "4a", 0.1547, 0.4625, 0.3911], ["S", "4a", 0.0184, 0.026, 0.0934], ["S", "4a", 0.1397, 0.562, 0.6015], ["F", "4a", 0.0629, 0.5899, 0.3104], ["F", "4a", 0.0985, 0.4805, 0.9366], ["F", "4a", 0.1115, 0.1318, 0.3836], ["F", "4a", 0.115, 0.0263, 0.8203], ["F", "4a", 0.1731, 0.3351, 0.1541], ["F", "4a", 0.2128, 0.7325, 0.3174], ["F", "4a", 0.1948, 0.8905, 0.0449], ["F", "4a", 0.2442, 0.2868, 0.898]], "relaxed_in": "r²SCAN+U+rVV10 (U = 3 eV on W)", "starting_structure": "a measured one from the Crystallography Open Database"}, "ground_state": {"method": "r²SCAN+U+rVV10", "program": "dft", "energy_above_hull_meV_per_atom": 45, "band_gap_eV": 3.38, "band_gap_with_spin_orbit_eV": 3.24, "magnetic_order": "none"}, "notes_on_the_results": {"notes": ["The remaining notes are on the crystal's structure and ground state.", "Its volume ends 6% smaller and its cell's b ends 6% shorter than in the measured structure from which it began. The calculation leaves out thermal and zero-point expansion.", "The ground state's band edges weren't searched for again with spin–orbit coupling, so its gap with that may be too wide."]}, "run_times": {"this_property": ["HSE06 single point with band energies (48 atoms, 6 k-points, bands at 6 k-points): 54 s on 32 vCPUs (AMD EPYC).", "r²SCAN single point (48 atoms, 12 k-points): 43 s on 4 vCPUs (AMD EPYC).", "r²SCAN single point (48 atoms, 60 k-points): 41 s on 16 vCPUs (AMD EPYC).", "r²SCAN single point with band energies, 2 runs (48 atoms, 12 k-points): 13 s (bands at 4 k-points) and 52 s (bands at 37 k-points) on 16 vCPUs (AMD EPYC).", "r²SCAN+SOC single point with band energies (48 atoms, 8 k-points, with a search for the band edges over many further k-points): 63 s on 16 vCPUs (AMD EPYC).", "HSE06+SOC single point with band energies (48 atoms, 6 k-points, bands at 3 k-points): 5.6 min on 32 vCPUs (AMD EPYC).", "Together these used 4.3 vCPU-hours."]}}